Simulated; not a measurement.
{"formula": "Y2Al2SnSi", "space_group": "Amm2", "property": "relaxed structure and formation energy", "method": {"name": "r²SCAN", "program": "dft", "known_error": "On alloys and other crystals with few anions or none in our tests, it missed measured formation enthalpies by 0.05 eV per atom and volumes by 1.5% on average. Its competing phases and elements may have used any of our builds. Put on one zero, their energies agreed within 0.13 meV per atom in nine of ten, but about one magnetic run in fifty ended in another state."}, "notes": ["A learned potential took the relaxation's first steps, and DFT finished it. No distortion of lower symmetry was looked for, except any that an order of spins or orbitals brings, so the crystal may be unstable against one.", "The values with spin–orbit coupling rest on a further run, with no atom moved. All the others leave it out.", "The hull is built from a list of measured and predicted phases of these elements, in the same method. Most of those were relaxed by a learned potential and then loosely by DFT, which in a few left the potential's cell as it was.", "In our tests the cohesive energies of 22 transition metals missed by 0.4 eV per atom on average, and a compound carries its elements' errors in proportion.", "The states at the Fermi level are averaged over about 0.1 eV.", "A label such as Y1 counts that element's sites, in the structure's order.", "The formation energy is relative to hcp Y (ferromagnetic in r²SCAN, unlike the real metal; the moments lower that metal by about 40 meV per Y atom), fcc Al, grey Sn and diamond Si.", "Our list of phases has no other structure of this formula, so none was compared.", "r²SCAN puts grey tin, the reference for Sn, about 0.1 eV per atom too far below white tin, the metal (against the real difference in Mehl et al., arXiv:2010.07168). So a metal's formation energy can be about 0.1 eV too high for each Sn atom, as our fit to measured intermetallics also finds, with a wide scatter. That changes its energy above the hull only where elemental Sn is a competing phase."], "structure": {"cell": {"a": 5.907, "b": 4.106, "c": 10.689}, "sites": [["Y", "2a", 0, 0, 0], ["Y", "2b", 0.5, 0, 0.3769], ["Al", "4c", 0.2662, 0, 0.6755], ["Sn", "2a", 0, 0, 0.2884], ["Si", "2b", 0.5, 0, 0.079]], "relaxed_in": "r²SCAN", "before_relaxation": {"source": "a calculated one from the Open Quantum Materials Database", "space_group": "Amm2", "cell": {"a": 5.917, "b": 4.128, "c": 10.684}, "sites": [["Y", "2a", 0, 0, 0], ["Y", "2b", 0.5, 0, 0.3767], ["Al", "4c", 0.2658, 0, 0.6744], ["Sn", "2a", 0, 0, 0.2887], ["Si", "2b", 0.5, 0, 0.0778]]}}, "values": {"formation_energy_eV_per_atom": -0.59, "energy_above_hull_meV_per_atom": 49, "cohesive_energy_eV_per_atom": 4.48, "band_gap_eV": 0.0, "states_at_fermi_level_per_eV_per_atom": 0.28, "unenhanced_sommerfeld_coefficient_mJ_per_K2_per_mol_of_atoms": 0.65, "density_g_per_cm3": 4.85, "volume_Å3_per_atom": 21.61, "magnetic_order": "none", "formation_energy_with_spin_orbit_eV_per_atom": -0.591, "band_gap_with_spin_orbit_eV": 0.0, "states_at_fermi_level_with_spin_orbit_per_eV_per_atom": 0.28, "dimensions_of_bonding": 3, "is_polar": true, "nearest_neighbours_Å": {"Al–Si": 2.68, "Al–Sn": 2.85, "Y–Si": 2.98, "Y–Sn": 3.05}, "neighbours": {"Y1": "3 Sn (2 at 3.05 and 1 at 3.08 Å), 2 Si at 3.07 Å and 4 Al at 3.19 Å", "Y2": "3 Si (2 at 2.98 and 1 at 3.18 Å), 2 Sn at 3.10 Å and 6 Al (4 at 3.28 and 2 at 3.48 Å)", "Al": "2 Si at 2.68 Å, 2 Al at 2.76 and 3.14 Å, 2 Sn at 2.85 Å and 5 Y (2 at 3.19, 2 at 3.28 and 1 at 3.48 Å)", "Sn": "4 Al at 2.85 Å and 5 Y (2 at 3.05, 1 at 3.08 and 2 at 3.10 Å)", "Si": "4 Al at 2.68 Å and 5 Y (2 at 2.98, 2 at 3.07 and 1 at 3.18 Å)"}, "shortest_distances_of_other_pairs_Å": {"Sn–Si": 3.71, "Y–Y": 3.83}, "lowest_mixture_of_other_formulas": [{"formula": "YAlSi", "space_group": "Cmcm", "share_of_atoms": 0.5, "formation_energy_eV_per_atom": -0.667, "structure_is_from": "the Materials Project"}, {"formula": "YAl3", "space_group": "P6_3/mmc", "share_of_atoms": 0.222, "formation_energy_eV_per_atom": -0.468, "structure_is_from": "the Materials Project"}, {"formula": "YSn2", "space_group": "Cmcm", "share_of_atoms": 0.167, "formation_energy_eV_per_atom": -0.639, "structure_is_from": "the Materials Project"}, {"formula": "YSn", "space_group": "Cmcm", "share_of_atoms": 0.111, "formation_energy_eV_per_atom": -0.853, "structure_is_by_analogy": true}], "energy_above_that_mixture_meV_per_atom": 49}, "notes_on_the_results": {"notes": ["No lower state came from starting with parallel spins.", "Its electrons could fill whole bands, but these overlap the next by at least 1.54 eV."]}, "run_times": {"relaxation_and_ground_state": ["The learned potential PET-MAD, first guess at the structure, which DFT may not use (6 atoms): 11 s on 4 vCPUs (AMD EPYC).", "r²SCAN single point, 5 runs (6 atoms): from 9 s (80 k-points, spin-polarised) to 16 s (672 k-points) on 4 vCPUs (AMD EPYC), summing to 60 s.", "r²SCAN relaxation (6 atoms, 300 k-points, 6 steps): 19 s on 4 vCPUs (AMD EPYC).", "r²SCAN single point with band energies (6 atoms, 360 k-points, bands at 284 k-points): 7 s on 16 vCPUs (AMD EPYC).", "r²SCAN single point with density of states (6 atoms, 162 k-points, 1,296-point k-mesh for the density of states): 10 s on 4 vCPUs (AMD EPYC).", "r²SCAN+SOC single point with density of states (6 atoms, 162 k-points, 1,296-point k-mesh for the density of states): 19 s on 16 vCPUs (AMD EPYC).", "Together these used 14 vCPU-minutes."]}}